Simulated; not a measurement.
{"formula": "Pd7InGa2", "space_group": "I4/mmm", "property": "relaxed structure and formation energy", "method": {"name": "r²SCAN", "program": "dft", "known_error": "On alloys and other crystals with few anions or none in our tests, it missed measured formation enthalpies by 0.05 eV per atom and volumes by 1.5% on average. Its competing phases and elements may have used any of our builds. Put on one zero, their energies agreed within 0.13 meV per atom in nine of ten, but about one magnetic run in fifty ended in another state."}, "notes": ["A learned potential took the relaxation's first steps, and DFT finished it. No distortion of lower symmetry was looked for, except any that an order of spins or orbitals brings, so the crystal may be unstable against one.", "The hull is built from a list of measured and predicted phases of these elements, in the same method. Most of those were relaxed by a learned potential and then loosely by DFT, which in a few left the potential's cell as it was.", "In our tests the cohesive energies of 22 transition metals missed by 0.4 eV per atom on average, and a compound carries its elements' errors in proportion.", "The states at the Fermi level are averaged over about 0.1 eV.", "A label such as Pd1 counts that element's sites, in the structure's order.", "The formation energy is relative to fcc Pd (ferromagnetic in r²SCAN, unlike the real metal; the moments lower that metal by about 10 meV per Pd atom), tetragonal In and α-Ga.", "Our list of phases has no other structure of this formula, so none was compared."], "structure": {"cell": {"a": 4.075, "c": 19.482}, "sites": [["Pd", "2a", 0, 0, 0], ["Pd", "4d", 0, 0.5, 0.25], ["Pd", "8g", 0, 0.5, 0.0999], ["In", "2b", 0, 0, 0.5], ["Ga", "4e", 0, 0, 0.1746]], "relaxed_in": "r²SCAN", "before_relaxation": {"source": "a calculated one from the Alexandria database", "space_group": "I4/mmm", "cell": {"a": 4.12, "c": 19.635}, "sites": [["Pd", "2a", 0, 0, 0], ["Pd", "4d", 0, 0.5, 0.25], ["Pd", "8g", 0, 0.5, 0.0999], ["In", "2b", 0, 0, 0.5], ["Ga", "4e", 0, 0, 0.1746]]}}, "values": {"formation_energy_eV_per_atom": -0.53, "energy_above_hull_meV_per_atom": 58, "cohesive_energy_eV_per_atom": 4.21, "band_gap_eV": 0.0, "states_at_fermi_level_per_eV_per_atom": 0.22, "unenhanced_sommerfeld_coefficient_mJ_per_K2_per_mol_of_atoms": 0.51, "density_g_per_cm3": 10.26, "volume_Å3_per_atom": 16.18, "magnetic_order": "none", "dimensions_of_bonding": 3, "is_polar": false, "nearest_neighbours_Å": {"Pd–Ga": 2.5, "Pd–In": 2.82, "Pd–Pd": 2.82}, "neighbours": {"Pd1": "8 Pd at 2.82 Å and 4 In at 2.88 Å [cuboctahedron]", "Pd2": "4 Ga at 2.51 Å and 6 Pd (4 at 2.88 and 2 at 2.92 Å)", "Pd3": "2 Ga at 2.50 Å (109° apart), 7 Pd (2 at 2.82, 4 at 2.88 and 1 at 2.92 Å) and 2 In at 2.82 Å", "In": "12 Pd (8 at 2.82 and 4 at 2.88 Å) [cuboctahedron]", "Ga": "8 Pd (4 at 2.50 and 4 at 2.51 Å) [cube]"}, "lowest_mixture_of_other_formulas": [{"formula": "Pd2Ga", "space_group": "Pnma", "share_of_atoms": 0.6, "formation_energy_eV_per_atom": -0.645, "structure_is_from": "the Materials Project"}, {"formula": "Pd3In", "space_group": "I4/mmm", "share_of_atoms": 0.4, "formation_energy_eV_per_atom": -0.503, "structure_is_from": "the Materials Project"}], "energy_above_that_mixture_meV_per_atom": 58}, "notes_on_the_results": {"notes": ["No lower state came from starting with parallel spins."]}, "run_times": {"relaxation_and_ground_state": ["The learned potential PET-MAD, first guess at the structure, which DFT may not use (10 atoms): 10 s on 4 vCPUs (Intel Xeon).", "r²SCAN single point, 5 runs (10 atoms): from 7 s (243 k-points, light settings) to 14 s (576 k-points) on 4 vCPUs (AMD EPYC), summing to 53 s.", "r²SCAN relaxation (10 atoms, 243 k-points, 4 steps): 13 s on 4 vCPUs (AMD EPYC).", "r²SCAN single point with band energies (10 atoms, 288 k-points, bands at 157 k-points): 11 s on 16 vCPUs (AMD EPYC).", "Together these used 8.0 vCPU-minutes."]}}